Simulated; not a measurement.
{"series": "Zr(N(CH3)2)2(Cp)* (Cp is cyclopentadienyl, C5H5), on the clean faces of conductors", "what_changes": "the face", "about": "These values are gathered from the members' own records, and the series may have further members that aren't given here. A pair of members is compared in the methods that have both. The methods disagree on it if two put it in opposite orders, each by more than any stated margin, and it's otherwise too close to tell if one is within that margin. Signs are counted likewise. A percentage is null where the mean size is within the margin. Agreement between methods doesn't show that they're right.", "quantities": [{"quantity": "the energy of Zr(solid) + 9 CH4(g) + 2 NH3(g) → Zr(N(CH3)2)2(Cp)* + 12.5 H2(g), in eV", "methods_and_checks": ["Plane-wave PAW DFT. rev-vdW-DF2 made the structures and vibrations, from starts that learned potentials proposed, and r²SCAN+rVV10, optB88-vdW and RPBE are single points on those structures. optB88-vdW is close kin to rev-vdW-DF2, so their agreement shows little, and RPBE has no dispersion, so it binds large fragments too weakly. A star marks what is adsorbed. Each fragment is alone in its cell on a clean face, where a film that grows is crowded and rough. Energies are electronic, with no zero-point energy unless they say so. Against 9 binding energies of H, O and small molecules on Ru, Rh and Ir, derived from measurements, the mean absolute error was 0.33 eV (29% of the mean size) in rev-vdW-DF2, 0.49 (43%) in r²SCAN+rVV10, 0.33 (29%) in optB88-vdW and 0.29 (25%) in RPBE. In rev-vdW-DF2, all of them were too strong. RPBE's error is mostly that of NH₃ and two alkanes, which it binds too weakly or not at all. In rev-vdW-DF2, 7 differences between them of over 0.2 eV (0.61 on average) were 25% off, and 100% had the right sign. So rev-vdW-DF2 missed our pass mark (0.2 eV and 25%, with differences under 50% off and 85% right in sign). Trends between faces are barely tested. No measured case had a halogen, a precursor or a large ligand, or was on Mo or a compound. In all 26 whole reactions that were checked against tabulated enthalpies (of metal halides, carbonyls and RuO₄), all four methods put the way from the gaseous precursor to the film too far uphill, by a mean 1.6 to 1.9 eV a molecule (47% to 57% of the mean size). Their spread doesn't show this error, and how it's shared among the steps is unknown."], "members": [{"member": "D0₂₃-ZrAl₃(110)", "rev-vdW-DF2": 5.12, "r²SCAN+rVV10": 5.97, "optB88-vdW": 4.88, "RPBE": 8.62}, {"member": "ZrSi₂(021)", "rev-vdW-DF2": 5.23, "r²SCAN+rVV10": 6.17, "optB88-vdW": 4.99, "RPBE": 9.22}], "agreement": {"margin": 0.05, "all methods but RPBE": {"on_each_member's_sign": {"agree": 2, "disagree": 0}, "on_each_pair's_order": {"agree": 1, "disagree": 0}}, "all methods": {"on_each_member's_sign": {"agree": 2, "disagree": 0}, "on_each_pair's_order": {"agree": 1, "disagree": 0}}, "r²SCAN+rVV10 against rev-vdW-DF2": {"on_each_member's_sign": {"agree": 2, "disagree": 0}, "on_each_pair's_order": {"agree": 1, "disagree": 0}, "mean_difference": 0.895, "mean_absolute_difference_as_percent_of_the_mean_size": 17.3, "mean_absolute_difference_in_changes_between_members_as_percent_of_their_mean_size": 81.8}, "optB88-vdW against rev-vdW-DF2": {"on_each_member's_sign": {"agree": 2, "disagree": 0}, "on_each_pair's_order": {"agree": 1, "disagree": 0}, "mean_difference": -0.24, "mean_absolute_difference_as_percent_of_the_mean_size": 4.6, "mean_absolute_difference_in_changes_between_members_as_percent_of_their_mean_size": 0.0}, "RPBE against rev-vdW-DF2": {"on_each_member's_sign": {"agree": 2, "disagree": 0}, "on_each_pair's_order": {"agree": 1, "disagree": 0}, "mean_difference": 3.74, "mean_absolute_difference_as_percent_of_the_mean_size": 72.4, "mean_absolute_difference_in_changes_between_members_as_percent_of_their_mean_size": 445.5}}}]}